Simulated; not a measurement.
{"formula": "AgRhCl4", "space_group": "C2/m", "property": "Bader charges", "method": {"name": "r²SCAN+rVV10, with Bader's analysis of the density", "program": "our DFT code", "known_error": "In our tests on over 100 crystals, our DFT code's and VASP's mean charges of an element differed by 0.01 e in the median, and by about 0.3 e at most, in perchlorates, where our DFT code's match a calculation with all the electrons."}, "notes": ["Sites are numbered by element in the order of the structure's list, and are given only where an element's atoms differ by 0.05 e or more.", "A Bader charge is not an oxidation state: in a salt it's usually smaller, and in an alloy it also counts how the atoms share the space.", "Our own script averages the atoms' charges, and gives any maximum of the density on a bond between two like atoms of a non-metal or metalloid to those atoms.", "The remaining notes are on the crystal's structure and ground state.", "r²SCAN+rVV10 puts Cu's and Ag's filled d levels too high, so such a compound's gap is typically 1 to 2 eV too narrow, and can close."], "structure": {"cell": {"a": 10.988, "b": 3.526, "c": 6.916, "beta": 103.11}, "sites": [["Ag", "2a", 0, 0, 0], ["Rh", "2d", 0, 0.5, 0.5], ["Cl", "4i", 0.1197, 0, 0.4138], ["Cl", "4i", 0.3739, 0, 0.1759]], "relaxed_in": "r²SCAN+rVV10", "starting_structure": "a calculated one from the Alexandria database"}, "values": {"mean_charges_e": {"Ag": 0.61, "Rh": 1.01, "Cl": -0.4}, "charges_of_unlike_sites_e": {"Cl1": -0.35, "Cl2": -0.46}, "mean_basin_volumes_Å3": {"Ag": 20.1, "Rh": 13.3, "Cl": 24.2}}, "ground_state": {"method": "r²SCAN+rVV10", "program": "our DFT code", "energy_above_hull_meV_per_atom": 41, "magnetic_order": "none"}, "run_times": {"this_property": ["Our DFT code, r²SCAN+rVV10 single point with Bader charges (6 atoms, 384 k-points): 35 s on 4 vCPUs (Intel Xeon)."]}}